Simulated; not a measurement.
{"formula": "MgMnRu2", "space_group": "P4/mmm", "property": "optical response and colour of a metal", "method": {"name": "r²SCAN", "program": "dft", "known_error": "In our tests on 21 metals, its reflectance near 633 nm missed the measured one by 4 percentage points in the median, but by 19 to 28 in copper, TiN and AuAl₂, and in an earlier test by 38 in VN."}, "notes": ["The spectrum is that of independent particles, without local fields or spin–orbit coupling. The free electrons' damping isn't calculated, but taken as 0.1 eV. The transitions between bands are smeared by 0.1 eV, and their lifetimes, which would smooth peaks and dips, are left out.", "A reflectance is a flat surface's at normal incidence, and the colour is that of its mirror reflection in daylight. They and ε are means over polarisations. The film is free-standing and has that mean ε, and the sunlight is AM1.5G. The sphere is far smaller than the wavelength, and a value for a range is a mean over photon energy. The dip is the lowest clear local minimum from 390 to 750 nm, and its place is only rough.", "These are the figures of the magnetic order that is given, and can change much with that order. The plasma energy and colour can be far off if the moments are false.", "The lowest plasmon is taken as the first energy at which ε₁ rises through zero with an ε₂ under 2, or under 5 if that zero is sharp. The strongest peak of energy loss can lie far higher. Over 8 eV ε₁ often grazes zero, so the plasmon can be many eV wide, and another zero could have counted. Its energy hasn't been tested against measurement.", "The remaining notes are on the crystal's structure and ground state.", "r²SCAN can give a metal moments that are too large, or that the real one lacks, and can choose the wrong order."], "structure": {"cell": {"a": 2.988, "c": 6.323}, "sites": [["Mg", "1a", 0, 0, 0], ["Mn", "1b", 0, 0, 0.5], ["Ru", "2h", 0.5, 0.5, 0.2739]], "relaxed_in": "r²SCAN", "starting_structure": "a calculated one from the Alexandria database"}, "values": {"unscreened_plasma_energy_of_free_electrons_eV": 5.16, "least_unscreened_plasma_energy_over_polarisations_eV": 3.1, "polarisation_of_plasmon_and_onset": "across c", "lowest_plasmon_eV": 14.82, "interband_onset_eV": null, "reflectance_percent": {"450 nm": 60, "550 nm": 63, "633 nm": 62, "650 nm": 60}, "permittivity_at_633_nm": {"ε1": -1.9, "ε2": 32}, "dip_in_reflectance": {"wavelength_nm": 410, "reflectance_percent": 52}, "interband_ε2": {"0.5 eV": 38, "0.75 eV": 42, "1 eV": 42, "1.25 eV": 47, "1.5 eV": 37, "2 eV": 32, "3 eV": 15, "5 eV": 7.9}, "plasmonic_quality_−ε1/ε2_at_633_nm": 0.06, "colour_CIELAB": {"L*": 83, "a*": -2, "b*": 2, "C*": 3}, "sunlight_absorbed_by_an_opaque_piece_percent": 35, "daylight_through_a_10_nm_film_percent": 15, "width_of_hyperbolic_range_eV": 0.0, "absorption_of_a_small_sphere_in_water_um2_per_um3": {"400 to 700 nm": 13, "700 to 1350 nm": 3.7}, "mean_interband_ε2_from_800_to_2500_nm": 42}, "ground_state": {"method": "r²SCAN", "program": "dft", "energy_above_hull_meV_per_atom": 102, "magnetic_order": "antiferromagnetic"}, "notes_on_the_results": {"notes": ["The free electrons' plasma energy is 5.16 eV (5.9 across c and 3.1 along c). The plasmon is given for light polarised across c, where the crystal conducts best. That polarisation's ε₁ first rises through zero at 9.64 eV, but with an ε₂ of 2.5 that is too damped to count as a plasmon. With such a loss a zero counts only if its width is under a fifth of its energy, and this one's width is 3.25 eV. The lowest zero that is sharp, or has little loss, is the plasmon at 14.82 eV.", "Up to 8 eV, the mean ε₂ of the transitions between bands has a local peak of 48 at 1.2 eV. For light polarised across c, the ε₂ of the transitions between bands is already over 1 at 0.3 eV, the lowest energy that is looked at, so no onset is given. A clear window, in which it stays under 1 just above the plasmon, is looked for only where the plasmon lies under 5 eV.", "At 633 nm, depending on the polarisation, it reflects 59% across c and 66% along c, a contrast of 7 points.", "The absorption of a small sphere of it in water has no strong, clear peak between 0.5 and 5 eV, but rises to 65 μm² per μm³ by 5 eV. The sphere's plasmon needs ε₁ near −3.5 and a small ε₂.", "From 0.47 eV to 1.47 eV, ε₁ is negative for one polarisation and positive for another, and that is the widest of several such stretches. But to count as hyperbolic it has to be larger in size than ε₂ in both, and no such range is 0.05 eV wide. Within that stretch it comes nearest at 0.72 eV, where ε is −34 + 50i across c and 28 + 43i along c."]}, "run_times": {"this_property": ["r²SCAN single point with independent-particle optics (8 atoms, 1,944 k-points, 972-point k-mesh for the optics, 124 bands, k·p interpolation between the k-points, spin-polarised): 90 s on 16 vCPUs (Intel Xeon)."]}}